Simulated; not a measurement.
{"film": "amorphous In–Hf–Zn oxide (In:Hf:Zn = 3:1:2)", "defect": "an oxygen vacancy", "series": "Oxygen vacancies in amorphous In–Hf–Zn oxide (In:Hf:Zn = 3:1:2), from site to site", "method": "Plane-wave PAW DFT in our DFT code, at the one k-point (¼, ¼, ¼) and at the film's own fixed lattice. r²SCAN found the structures, with the middle of a smooth cutoff at 330 eV in the searches and then at 540 eV. HSE06, DD-PBE0 and HISS are single points at those structures, at 510 eV. DD-PBE0 has 1/ε∞ = 0.251 of exact exchange, by the film's calculated ε∞, and HISS is a double range-separated hybrid. An even number of electrons was relaxed without spin, and then tested for a lower magnetic state in r²SCAN, but in the hybrids only at saddles with a narrow gap. \"HSE06, relaxed\" is no single point, but has each structure converged again in HSE06. At each charge DFT relaxed starting structures about the site, and for a full shell that stayed there a learned potential proposed more. The lowest form at the site was taken, which needn't be the lowest in the cell. Where hops were searched, it then settled, step by step, into any lower minimum that it reaches with its electrons kept, either over less than 0.2 eV or, if that minimum is no hop away, by a way no higher than its lowest hop. Values are for the settled form unless they say otherwise. A vacancy lies at that O site of the perfect film which is left over when all O are matched to those by the least movement, so it can move while trapped electrons stay on some of the same metals. An ionised one often settles at another site, and its main level then includes that move. Annealing, which wasn't done, would let an ionised one find lower sites and the glass close up further about it, and so raise its levels. Where no other start held two electrons, some moved metals or an O by 1 to 3 Å to make room for them, and how fast such a form arises is unknown. A formation energy has the Fermi level at the conduction edge, counts O from ½O₂ and H from ½H₂ at rest, and has Kumagai and Oba's correction for a charge's images. A level (q/q′) is the Fermi level at which those charges tie. Levels are counted from the same method's conduction edge in the perfect cell, with its atoms at rest, so a negative one is in the gap and a positive one in the band. That edge is at Γ, from a 2×2×2 mesh. Electrons that spread over more than a quarter of the atoms are the band's, and give no value. Atoms' shares and charges, lengths and harmonic wavenumbers are r²SCAN's. A free energy adds the ideal gas and three modes for each atom that comes or goes, and no other change in the film's vibrations or edges. To see whether the glass itself had relaxed, each full shell's form was undone, with any missing O put back in the best of up to 25 holes. A form one hop away wasn't, and may include such a gain. It's the end of one of the lowest few hops, and others may end lower. A metal counts as bonded to O and to H within 2.65 and 2.45 Å for In, 2.75 and 2.45 Å for Hf and 2.5 and 2.25 Å for Zn. A bond to O is broken or made if it passes that by 0.15 Å on both sides. Coordinates are in Å from the O, the vacant site, the H or the middle of two H.", "film's_making": "The film is modelled by 6 cubic and periodic cells of 145 atoms, with no surface and no hydrogen of their own. They're fully oxidised (In at +3, Hf at +4, Zn at +2), so no cation dopes them, and they have no carriers. A learned potential cooled each from a melt, at 30 K/ps from 1,900 to 700 K, at no pressure. Its cations began mixed at random, and cells so small can't show whether they would separate. 1 more of this film's cells was dropped for beginning to crystallise. r²SCAN relaxed the cells to zero pressure, though a cube keeps a shear stress, mostly of 1 to 2 GPa, and aged them: it put a vacancy (neutral, and +2) or a proton at each O, or a hydride beside each metal atom, relaxed, undid that and relaxed again, and kept forms that were over 0.04 eV lower with no O–O or metal–metal bond. A wider search can still find lower ones. A sputtered or ALD film isn't made so, and its structure may differ.", "known_errors": "A random sample of defects was repeated, across some tens of amorphous oxides of In or Sn with various other cations. At the same structures, 34 r²SCAN levels differed in VASP by 0.03 eV, and 70 formation energies by 0.05 (root mean squares; 2 and 4% of the gap). From each method's conduction edge, 136 levels lay on average 0.53 eV higher in r²SCAN than in the RPA with G₀W₀'s edge, and 0.38 higher in HSE06 (20 and 14% of G₀W₀'s gap). DD-PBE0's and HISS's differed from the RPA's by 2 and 4% of it (root mean squares), though their gaps are 19 and 23% wider. None of those was a one-electron level, or that of a hydroxyl's own search. The following tests are of the same methods in amorphous In–Ga–Zn oxides, and not in this film. At 34 sites r²SCAN's search was repeated with twice the effort and another seed. Of their 60 forms, 49 kept their energy within 0.05 eV. Seven came out lower, by up to 0.4 eV (about 30% of r²SCAN's gap), and four higher, by up to 0.75. Forms in five compositions were relaxed again in cells eight times as large, in r²SCAN at the lower cutoff and with no new search. Some bare vacancies then gave their electrons to the band, and fell by 0.4 to 1.5 eV (30% of r²SCAN's gap or more), so the small cell can hold forms that a film wouldn't. They were all three neutral ones whose filled level lay within 0.3 eV of the conduction edge, three of 13 from there to 0.7, and seven of nine at +1 within 0.6, but none of 13 deeper forms. With electrons kept at the defect, 39 levels moved by 0.05 eV (root mean square; 4% of that gap), and 81 formation energies by 0.06, but 20 others, in which more than five atoms move over 0.5 Å, by 0.18 (15%). Where the ionised vacancy barely stays at its site, how far it settles depends on the search. ", "lab_check": "Nothing that this method gives for defects in this film has been checked against measurements. Against six measured amorphous oxides with Sn or Mg, HSE06's gaps were on average 31% too narrow, and HISS's and DD-PBE0's 12 and 15% off (root mean squares). What follows is of the same method in oxides of In, Ga and Zn alone. We found no measured thermodynamic level or formation energy of this defect in an amorphous film, so those and their trends with composition are unchecked. In crystalline ZnO, each method makes the vacancy deep, with no stable +1 charge, as is observed. Its filled level's depth there was 32% (1.0 eV) less than its absorption peak's energy in HSE06, which misses our bar of 0.8 eV, and 9 to 11% less in DD-PBE0 and HISS. With no bar set, 53 neutral vacancies' filled levels in amorphous InGaZnO₄ were compared with the mean optical depths of states in two sorts of transistor, which were put down to vacancies only by comparison with DFT. On average HSE06's were 17 and 31% too shallow, DD-PBE0's 36 and 13% too deep, and HISS's within 15%. HSE06's gap of amorphous InGaZnO₄ is 21% under measured ones, and DD-PBE0's and HISS's are 8 to 9% over.", "cell": {"atoms": "In30 Hf10 Zn20 O85", "side_Å": 12.21, "film's_density_g/cm³": 7.16}, "site": "cell 5, site 60 (In3Zn), an O that was chosen at random, apart from its cell's others", "that_O_in_the_perfect_film": {"its_metals_(and_how_many_O_each_has)": "In at 2.05 Å (5 O), Zn at 2.14 Å (5 O), In at 2.15 Å (6 O), In at 2.21 Å (6 O)", "Bader_charge_e": -1.31, "electron's_potential_energy_over_the_mean_at_O_eV": -0.32, "atoms_within_3.5_Å_xyz": "O 0.00 0.00 0.00; In 0.24 -0.38 -2.00; Zn -1.45 1.51 0.43; In -1.07 -1.51 1.10; In 1.47 0.67 1.51; O 0.57 -0.97 2.54; O -0.18 2.15 1.85; O -2.43 0.08 1.71; O -0.56 2.86 -0.83; O -0.73 -2.35 -1.93; O 1.93 -1.66 -1.83; In 2.16 -2.41 0.11; O 0.34 -3.13 0.86; O 1.32 1.47 -2.60; O -2.87 1.30 -0.92; O 2.10 2.59 0.71; O 3.19 -0.79 0.94; O -2.67 -2.25 -0.02"}, "cell's_gap_eV": {"r²SCAN": 1.5, "HSE06": 2.53, "DD-PBE0": 3.25, "HISS": 3.4, "HSE06, relaxed": 2.57}, "calculated_static_permittivity_in_the_correction": 17.2, "charges": [{"charge": "+2", "starting_structures": "24, of which 24 went to another place or bonding", "has_settled_at_another_O_site": {"its_metals_(and_how_many_O_each_has)": "Hf at 2.12 Å (6 O), In at 2.13 Å (6 O), In at 2.20 Å (6 O), In at 2.35 Å (7 O)", "Bader_charge_e": -1.32, "electron's_potential_energy_over_the_mean_at_O_eV": 0.44}, "from_the_chosen_site_Å": 5.25, "film's_change": {"furthest_move": "O by 3.84 Å", "move_over_0.5_Å": "14 O, 2 Zn and 3 In", "bonds_broken": "12 In–O, 2 Hf–O and 5 Zn–O", "bonds_made": "13 In–O, 1 Hf–O and 3 Zn–O"}, "atoms_within_3.5_Å_xyz": "O -0.08 1.37 -0.50; In 0.03 0.52 2.08; In 1.27 0.27 -1.72; O 0.93 -1.82 -1.15; O -1.78 -1.20 -0.99; Hf -0.48 -2.41 0.15; In -2.16 1.04 -0.58; O -0.66 -1.47 1.91; O -2.01 0.87 1.61; O 2.07 -0.22 1.91; O 2.63 1.53 -0.18; O 0.98 2.43 1.99; O -0.18 -0.08 -3.32; In 1.10 3.14 -0.19", "formation_energy_eV": {"r²SCAN": 2.92, "HSE06": 3.09, "DD-PBE0": 3.75, "HISS": 4.16, "HSE06, relaxed": 3.09}, "of_which_the_images'_correction_in_r²SCAN_eV": 0.29, "a_lower_form_one_hop_away": {"hop": "the vacancy moves", "barrier_in_r²SCAN_eV": 0.32, "formation_energy_eV": {"r²SCAN": 2.05, "HSE06": 2.12, "DD-PBE0": 2.78, "HISS": 3.07, "HSE06, relaxed": 2.17}}}, {"charge": "+1", "starting_structures": "3, of which 1 gave electrons to the conduction band", "trapped_electrons": {"of_the_highest_filled_level": "In with 4 O has 28% (and gains 0.51 e), In with 5 O has 8% (and gains 0.15 e)", "closest_of_those_metals": "In–In at 3.33 Å, against 3.56 in the perfect film"}, "film's_change": {"furthest_move": "Zn by 0.63 Å", "move_over_0.5_Å": "2 Zn", "bonds_broken": "1 Zn–O", "bonds_made": "2 Zn–O"}, "trapped_electrons'_Kohn–Sham_level_eV": {"r²SCAN": -1.23, "HSE06": -1.83, "DD-PBE0": -2.52, "HISS": -2.44, "HSE06, relaxed": -1.7}, "formation_energy_eV": {"r²SCAN": 4.34, "HSE06": 4.33, "DD-PBE0": 4.67, "HISS": 5.07, "HSE06, relaxed": 4.34}, "of_which_the_images'_correction_in_r²SCAN_eV": 0.09}, {"charge": "0", "starting_structures": "35, of which 9 gave electrons to the conduction band", "trapped_electrons": {"of_the_highest_filled_level": "In with 3 O has 17% (and gains 0.75 e), In with 4 O has 10% (and gains 0.43 e)", "closest_of_those_metals": "In–In at 2.82 Å, against 3.56 in the perfect film"}, "film's_change": {"furthest_move": "O by 0.81 Å", "move_over_0.5_Å": "2 O and 2 Zn", "bonds_broken": "3 In–O and 2 Zn–O", "bonds_made": "4 Zn–O"}, "atoms_within_3.5_Å_xyz": "In -0.97 -1.19 0.66; In 0.15 -0.10 -1.69; In 1.55 0.71 1.57; O 0.41 -0.90 2.28; Zn -1.84 1.89 0.59; O -0.19 2.07 1.77; O -2.44 0.17 1.63; O 1.72 -1.60 -1.89; O -0.69 2.92 -0.82; O 0.28 -3.05 0.75; In 2.15 -2.43 -0.01; O 1.29 1.56 -2.55; O 3.11 -0.75 0.78; O -2.91 1.30 -0.99; O 2.14 2.56 0.73; O -2.69 -2.15 0.02", "trapped_electrons'_Kohn–Sham_level_eV": {"r²SCAN": -1.49, "HSE06": -2.2, "DD-PBE0": -2.89, "HISS": -2.83, "HSE06, relaxed": -2.22}, "formation_energy_eV": {"r²SCAN": 3.42, "HSE06": 3.1, "DD-PBE0": 3.11, "HISS": 3.44, "HSE06, relaxed": 3.09}}], "level_(+2/0)_from_the_conduction_edge_eV": {"r²SCAN": 0.25, "HSE06": 0.0, "DD-PBE0": -0.32, "HISS": -0.36, "HSE06, relaxed": 0.0}, "that_level_with_the_lower_forms_one_hop_away_eV": {"r²SCAN": 0.68, "HSE06": 0.49, "DD-PBE0": 0.17, "HISS": 0.19, "HSE06, relaxed": 0.46}, "stable_charge_at_the_conduction_edge,_before_any_hop": {"r²SCAN": "+2", "HSE06": "+2", "DD-PBE0": "0", "HISS": "0", "HSE06, relaxed": "0"}, "those_methods_agree_on_it": false, "levels_with_every_charge_at_the_chosen_site_eV": {"(+1/0)": {"r²SCAN": -0.93, "HSE06": -1.23, "DD-PBE0": -1.56, "HISS": -1.63, "HSE06, relaxed": -1.25}}, "repeats": [{"method": "Exact exchange with RPA correlation in our DFT code, on r²SCAN's orbitals, with a screening cutoff of 200 eV and at the same k-point and structures. The program warns of so coarse a mesh, but in one InGaZnO₄ cell a 2×2×2 one moved a level and two barriers by under 0.01 eV (about 1% of a barrier). The gap and the edge are G₀W₀'s, on r²SCAN, with a 2×2×2 mesh and a screening cutoff of 100 eV, and the images' correction is r²SCAN's.", "cell's_gap_eV": 2.85, "level_(+2/0)_from_the_conduction_edge_eV": -0.31}], "notes": ["At charge +2, the film doesn't go back once the defect is undone, but in r²SCAN stays 0.46 eV over where it began.", "In DD-PBE0, HISS and relaxed HSE06, the other charge is the stable one after that hop."], "note_on_the_runs": "A run of rough relaxations has up to four, with the time of all and the steps of the longest.", "run_times": ["rough r²SCAN relaxations of a search, in our DFT code, 36 runs (144 to 145 atoms): 78 to 2,911 s each on 4 vCPUs (AMD EPYC, Intel Xeon).", "relaxations with a learned potential, and not DFT (144 atoms): 8 s on one shared H100.", "r²SCAN relaxation and single point, in our DFT code, 5 runs (144 to 145 atoms): 202 to 486 s each on 8 vCPUs (AMD EPYC, Intel Xeon).", "single points in HSE06, DD-PBE0, HISS, with the search for lower states, in our DFT code, 4 runs (144 to 145 atoms): 44 to 132 s each on one H100.", "HSE06 relaxation and single point, in our DFT code, 4 runs (144 to 145 atoms): 22 to 44 s each on one H100.", "the molecule O₂ in each method, in our DFT code (2 atoms): 559 s on 8 vCPUs (Intel Xeon).", "r²SCAN force constants by finite differences, in our DFT code (145 atoms): 233 s on 8 vCPUs (AMD EPYC).", "single point with r²SCAN, then GW, in our DFT code (145 atoms): 49 s on one H100.", "single point with r²SCAN, then the RPA, in our DFT code, 2 runs (144 atoms): 74 to 77 s each on one H100.", "single points in r²SCAN, HSE06, DD-PBE0, HISS, with the search for lower states, in our DFT code (145 atoms): 112 s on one H100.", "single points in HSE06, with the search for lower states, in our DFT code (145 atoms): 43 s on one H100."]}